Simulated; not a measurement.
{"formula": "Rb2BeSiO4", "space_group": "Fddd", "property": "refractive index and optical absorption", "method": {"name": "r²SCAN by independent particles, moved to HSE06's gap, without excitons, local fields, phonons or spin–orbit coupling", "program": "dft", "known_error": "In our tests on 54 crystals with direct gaps over 1.2 eV, it missed the refractive index measured below the gap by 3% on average, while Abbe numbers were about a quarter too high, and absorption near the edge was often only half the measured."}, "notes": ["The onsets share the error of HSE06's gap. In our tests on 19 crystals other than halides to which it gave over 6 eV, HSE06 missed the measured gap, mostly an edge of absorption, by 0.65 eV on average, and was usually too narrow.", "The remaining notes are on the crystal's structure and ground state.", "The gap in r²SCAN is typically 20 to 30% too narrow, by our tests."], "caution": "The crystal's structure or ground state is in some doubt; see the notes after the results.", "values": {"refractive_index_at_long_wavelengths": 1.56, "electronic_permittivity": 2.45, "refractive_index_at_589_nm": 1.58, "refractive_index_at_589_nm_by_polarisation": {"along a": 1.58, "along b": 1.58, "along c": 1.57}, "birefringence_at_long_wavelengths": 0.019, "birefringence_at_589_nm": 0.02, "abbe_number": 72, "onset_of_direct_absorption_at_1_per_μm_eV": 6.89, "onset_above_band_gap_eV": 0.79, "onset_of_direct_absorption_at_10_per_μm_eV": 8.12, "direct_absorption_at_589_nm_per_μm": 0, "efficiency_of_an_ideal_solar_cell_0.5_μm_thick_by_direct_absorption_percent": 0.0}, "structure": {"origin_choice": 2, "cell": {"a": 4.434, "b": 11.487, "c": 20.181}, "sites": [["Rb", "16g", 0.125, 0.125, 0.2969], ["Be", "8a", 0.125, 0.125, 0.125], ["Si", "8b", 0.125, 0.125, 0.625], ["O", "32h", 0.1221, 0.2987, 0.8332]], "relaxed_in": "r²SCAN", "starting_structure": "a calculated one from the Alexandria database"}, "ground_state": {"method": "r²SCAN", "program": "dft", "energy_above_hull_meV_per_atom": 54, "magnetic_order": "none"}, "notes_on_the_results": {"notes": ["Every transition is moved up by 0.96 eV, which makes the least direct gap 6.11 eV, as in HSE06. That is also its band gap.", "The transition across r²SCAN's least direct gap, at Γ, is forbidden or nearly so: its Kane energy 2|p|²/m is under 0.01 eV. The first transition at that point whose mean Kane energy is 1 eV or more lies 0.75 eV higher.", "Direct absorption that is under 1 per μm, but can still matter in a thick piece, begins at the least direct gap of 6.11 eV.", "Some polarisation reaches 1 per μm at 6.84 eV, and at 7.34 eV all of them do, a spread of 0.49 eV. By axis, it is first reached at 7.34 eV along a, 6.84 eV along b and 6.89 eV along c.", "Up to 13 eV, the mean ε₂, smoothed by 0.1 eV, has peaks of 2.5 at 10.5 eV and 2.0 at 12.2 eV.", "The remaining notes are on the crystal's structure and ground state.", "The crystal lies 54 meV per atom above another structure of this formula, one from our own calculations in space group Cmc2_1."]}, "run_times": {"this_property": ["HSE06 single point with band energies (16 atoms, 30 k-points, bands at 4 k-points): 7 s on 16 vCPUs (AMD EPYC).", "r²SCAN single point with independent-particle optics (16 atoms, 80 k-points, 40-point k-mesh for the optics, 101 bands, k·p interpolation between the k-points): 60 s on 4 vCPUs (Intel Xeon).", "r²SCAN single point with independent-particle optics (16 atoms, 80 k-points, 1 k-point for the optics, 33 empty bands): 18 s on 4 vCPUs (Intel Xeon).", "Together these used 7.1 vCPU-minutes."]}}